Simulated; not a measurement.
{"formula": "LaRuPd2Ga4", "space_group": "R-3m", "property": "plasma frequency and Fermi velocity", "method": {"name": "r²SCAN", "program": "The DFT code and BoltzTraP2 26.3.1", "known_error": "In our tests on 28 metals, its plasma frequencies missed the measured ones by 13% in the median and were mostly too high, most of all in the magnets Fe and FeSn, at 1.7 and 2.6 times the measured."}, "notes": ["BoltzTraP2 interpolated the bands from 169 irreducible k-points. The sums over the Fermi surface are at 300 K, without spin–orbit coupling. The plasma frequency is Drude's, unscreened. All electrons are taken to have one mean free path λ, which isn't calculated. Correlations that make electrons heavier are left out."], "values": {"plasma_frequency_eV": 4.25, "rms_fermi_velocity_1e5_m_per_s": 5.43, "resistivity_times_mean_free_path_1e-16_ohm_m2": 15.9, "lowest_plasma_frequency_eV": 2.33, "highest_plasma_frequency_eV": 4.93, "resistivity_times_mean_free_path_along_best_axis_1e-16_ohm_m2": 11.9, "resistivity_times_mean_free_path_along_worst_axis_1e-16_ohm_m2": 48.7}, "structure": {"cell": {"a": 4.245, "c": 27.306}, "sites": [["La", "3a", 0, 0, 0], ["Ru", "3b", 0, 0, 0.5], ["Pd", "6c", 0, 0, 0.2325], ["Ga", "6c", 0, 0, 0.135], ["Ga", "6c", 0, 0, 0.4051]], "relaxed_in": "r²SCAN", "starting_structure": "a calculated one from the Alexandria database"}, "ground_state": {"method": "r²SCAN", "program": "dft", "energy_above_hull_meV_per_atom": 77, "magnetic_order": "none"}, "notes_on_the_results": {"notes": ["The plasma frequency is 4.93 eV in the ab plane and 2.33 along c, with a root mean square of 4.25. On their own k-mesh, these sums have 0.42 states per eV and atom at the Fermi level.", "The resistivity times λ is 11.9 × 10⁻¹⁶ Ω m² in the ab plane and 48.7 along c, with a harmonic mean of 15.9."]}, "run_times": {"this_property": ["r²SCAN single point with band energies (8 atoms, 392 k-points, bands at 66 k-points): 17 s on 4 vCPUs (AMD EPYC).", "r²SCAN single point with band energies, 2 runs (8 atoms, 392 k-points): 9 s (bands at 169 k-points) and 19 s (bands at 320 k-points) on 16 vCPUs.", "BoltzTraP2, band interpolation and Boltzmann transport, 2 runs (8 atoms, 4 bands): 7 s (66 irreducible k-points) and 9 s (169 irreducible k-points) on 4 vCPUs (Intel Xeon).", "Together these used 9.7 vCPU-minutes."]}}